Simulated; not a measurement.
{"formula": "C9H7AgN2", "space_group": "P2_1", "property": "point defect", "of": {"defect": "O on N's site", "site": ["N", "2a", 0.0244, 0.5118, 0.2871]}, "method": {"name": "HSE06 supercell at one k-point, with the atoms held where r²SCAN+rVV10 left them after a search in PBEsol, and corrected for its size", "program": "VASP 6.6.1, with our DFT code for the band gap and the permittivities, and pydefect 0.10.1 for the correction"}, "notes": ["Charges from +1 to −1 were calculated, in a supercell of 152 atoms whose images lie 11.8 Å apart. There, at one mean-value k-point, away from Γ, VASP relaxed 13 defect structures with PBEsol, and then, with r²SCAN+rVV10, the best at each charge that the defect held. A relaxation stops, often at its first step in the second functional, once it is predicted to gain under 4 meV more in the first or 8 meV in the second, and that gain is counted. One that runs out of steps may have up to 50 meV left. The size correction (after Kumagai and Oba) uses a static permittivity of 3.1 to 3.8 by axis. Of three sites it is on the one that is lowest at a charge of +1, by 0.14 and 0.20 eV in PBEsol. Its other charges were started only there, and on another site its levels may differ. Of the four sites that N has, only three were calculated.", "Only the nearest neighbours are listed, so longer bonds may be left out.", "The remaining notes are on the crystal's structure and ground state.", "The gap in r²SCAN+rVV10 is typically 20 to 30% too narrow, by our tests."], "caution": "Some of these results are doubtful; see the notes after them.", "values": {"host_band_gap_eV": 3.77, "stable_charges": [1, 0, -1], "transition_levels": [{"charges": "+1/0", "above_valence_band_eV": 2.23, "below_conduction_band_eV": 1.54}, {"charges": "0/-1", "above_valence_band_eV": 3.57, "below_conduction_band_eV": 0.2}]}, "structure": {"cell": {"a": 9.782, "b": 6.649, "c": 12.36, "beta": 102.23}, "sites": [["Ag", "2a", 0.0096, -0.0092, 0.3781], ["Ag", "2a", 0.0511, 0.0185, 0.8836], ["C", "2a", 0.013, 0.0152, 0.1258], ["C", "2a", 0.0429, 0.0083, 0.6285], ["C", "2a", 0.1378, 0.543, 0.9105], ["C", "2a", 0.1615, 0.4717, 0.3329], ["C", "2a", 0.1748, 0.4457, 0.445], ["C", "2a", 0.1925, 0.0442, 0.6396], ["C", "2a", 0.2141, 0.6477, 0.8444], ["C", "2a", 0.2097, 0.4721, 0.0135], ["C", "2a", 0.2205, 0.9902, 0.2301], ["C", "2a", 0.2327, 0.9841, 0.1214], ["C", "2a", 0.2621, 0.1852, 0.7159], ["C", "2a", 0.2685, 0.942, 0.5725], ["C", "2a", 0.3563, 0.6834, 0.8811], ["C", "2a", 0.3511, 0.5107, 0.0507], ["C", "2a", 0.4024, 0.2287, 0.7219], ["C", "2a", 0.409, 0.9852, 0.5789], ["C", "2a", 0.4255, 0.6172, 0.9852], ["C", "2a", 0.476, 0.1305, 0.6526], ["N", "2a", 0.0244, 0.5118, 0.2871], ["N", "2a", 0.0454, 0.4695, 0.4689], ["N", "2a", 0.082, 0.01, 0.2323], ["N", "2a", 0.1019, 0.0004, 0.056], ["H", "2a", 0.1612, 0.7026, 0.7637], ["H", "2a", 0.155, 0.3825, 0.0642], ["H", "2a", 0.2049, 0.2647, 0.7689], ["H", "2a", 0.2177, 0.8254, 0.5166], ["H", "2a", 0.2384, 0.4582, 0.2825], ["H", "2a", 0.2657, 0.4117, 0.5086], ["H", "2a", 0.3, 0.9835, 0.3053], ["H", "2a", 0.3243, 0.9696, 0.0865], ["H", "2a", 0.4117, 0.7657, 0.8279], ["H", "2a", 0.4036, 0.4568, 0.1315], ["H", "2a", 0.4538, 0.3408, 0.7803], ["H", "2a", 0.4148, 0.6656, 0.343], ["H", "2a", 0.4667, 0.904, 0.5267], ["H", "2a", 0.4642, 0.1489, -0.0152]], "relaxed_in": "r²SCAN+rVV10", "starting_structure": "a measured one from the Crystallography Open Database"}, "ground_state": {"method": "r²SCAN+rVV10", "program": "our DFT code", "energy_above_hull_meV_per_atom": 214, "magnetic_order": "none"}, "notes_on_the_results": {"notes": ["VASP then ran HSE06 on three of the defect's structures and on the perfect cell, with the atoms held. Those are the states that were stable in r²SCAN or might become so, and the hybrid hasn't tested any other charge. The valence-band top is the perfect cell's highest level, moved by r²SCAN's step from its k-point to the true top, and the gap of 3.8 eV is HSE06's by our DFT code.", "As the Fermi level rises through the gap, the defect's charge goes from +1 to 0, then −1. (+1/0) lies 2.23 eV above the valence-band top and 1.54 eV below the conduction-band bottom. (0/−1) lies 3.57 eV above the valence-band top and 0.20 eV below the conduction-band bottom.", "Counting from the valence-band top, the study from r²SCAN+rVV10's energies, in the same gap, has (+1/0) at 1.99 eV; (0/−1) at 3.38 eV.", "At a charge of +1, it has 2 C at 1.37 Å, where N had 2 C at 1.36 Å, and one Ag atom has moved 1.2 Å away from the defect's site. At a charge of 0, with one unpaired electron and 81% of the atoms' spin on five C, one N, one Ag and one O, it has 2 C at 1.38 Å, where N had 2 C at 1.36 Å, and lies 0.4 Å off the site, and one Ag atom has moved 1.2 Å off its site. At a charge of −1, it has 2 C at 1.39 Å, where N had 2 C at 1.36 Å, and lies 0.5 Å off the site, and one Ag atom has moved 1.2 Å off its site.", "At a charge of −1, HSE06 leaves a force of 0.8 eV/Å, net of any in the perfect cell, on an atom, so that state might gain up to some tenths of an eV by relaxing.", "At a charge of −1 at least one starting structure didn't settle, or rearranged the whole cell, and is left out.", "HSE06 often makes so wide a gap too narrow, by a few tenths of an eV or, in the widest, by over 2 eV, so levels may lie further from one edge or both than is given, and one just inside the true gap may be missed.", "The remaining notes are on the crystal's structure and ground state.", "Its volume ends 9% smaller than in the measured structure from which it began. The calculation leaves out thermal and zero-point expansion."], "on_the_method": {"known_error": "Twenty donors' levels were 0.13 eV from measured ones on average, but the eight deeper than 0.1 eV were 0.3 off and the worst 1.2."}}, "run_times": {"this_property": ["Our DFT code, r²SCAN single point, 2 runs (76 atoms): 14 s (18 k-points) and 25 s (48 k-points) on 16 vCPUs (AMD EPYC).", "Our DFT code, r²SCAN single point with band energies, 4 runs (76 atoms): from 16 s (30 k-points, bands at 4 k-points) to 39 s (18 k-points, bands at 38 k-points) on 16 vCPUs (AMD EPYC), summing to 1.9 min.", "Our DFT code, HSE06 single point with band energies (76 atoms, 8 k-points, bands at 2 k-points): 4.2 min on 32 vCPUs (AMD EPYC).", "Our DFT code, r²SCAN DFPT Γ-point phonons, permittivity and Born charges with their ground state (76 atoms, 18 k-points, further k-points of its own for the field's response): 7.0 min on 16 vCPUs (AMD EPYC).", "pydefect, finite-size charge corrections, 16 runs: 2 to 3 s each on 4 vCPUs (AMD EPYC), summing to 41 s.", "Its runs, timed or not, include those on the perfect crystal, and the semilocal search for the defect's structures."]}}